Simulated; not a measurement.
{"formula": "AgGaSnS4", "space_group": "I-4", "property": "band gap under pressure", "method": {"name": "r²SCAN+rVV10, from cells of slightly less and more volume with the shape and atoms relaxed, at 0 K", "program": "dft", "known_error": "In our tests of r²SCAN on nine mostly stiff crystals without moments, the gap's dE/d ln V was on average 1.0 eV from the measured one and its dE/dP 7 meV per GPa, though a soft crystal's error per GPa can be many times that."}, "notes": ["The slopes leave out spin–orbit coupling, which can change them.", "The remaining notes are on the crystal's structure and ground state.", "r²SCAN+rVV10 puts Cu's and Ag's filled d levels too high, so such a compound's gap is typically 0.6 to 1.1 eV too narrow, and can close."], "caution": "Some of these results are doubtful; see the notes after them.", "values": {"gap_slope_with_pressure_meV_per_GPa": null, "gap_slope_with_log_volume_eV": null, "least_direct_gap_slope_with_log_volume_eV": -0.42, "hydrostatic_bulk_modulus_GPa": 37.4}, "structure": {"cell": {"a": 5.702, "c": 10.171}, "sites": [["Ag", "2a", 0, 0, 0], ["Ga", "2c", 0, 0.5, 0.25], ["Sn", "2b", 0, 0, 0.5], ["S", "8g", 0.2381, 0.2434, 0.3591]], "relaxed_in": "r²SCAN+rVV10", "starting_structure": "a calculated one, made by putting other elements into a structure from the Materials Project or the Crystallography Open Database and relaxing it with the learned potential PET-OMat"}, "ground_state": {"method": "r²SCAN+rVV10", "program": "dft", "energy_above_hull_meV_per_atom": 37, "band_gap_eV": 1.92, "band_gap_with_spin_orbit_eV": 1.9, "magnetic_order": "none"}, "notes_on_the_results": {"notes": ["With 2% less and more volume (steps of 0.02 in ln V), and the shape and atoms relaxed, the pressure changes by +0.78 and −0.72 GPa, which is a bulk modulus of 37.4 GPa. Each 1% of volume changes a by 0.44% and c by 0.11%.", "The r²SCAN+rVV10 gap changes by +6 meV when squeezed and by −41 meV when stretched. Those make no single slope, as the top of the valence bands moves to another k-point when stretched. The squeezed side alone gives a dE/d ln V of −0.30 eV and the stretched side −2.06, and neither counts as a result.", "The least direct gap changes by +6 meV when squeezed and by −11 meV when stretched, so its dE/d ln V is −0.42 eV and its dE/dP is 11.1 meV per GPa. The two sides differ, so that slope is rough.", "A slope of under 1 eV in the volume is within the method's error, so even its sign is unsure."]}, "run_times": {"this_property": ["r²SCAN+rVV10 relaxation in a fixed cell, 5 runs (7 atoms, 245 k-points): from 8 s (2 steps) to 16 s (4 steps) on 16 vCPUs, summing to 52 s.", "r²SCAN+rVV10 single point with band energies, 3 runs (7 atoms, 4×4×4 k-mesh): from 8 s (bands at 44 k-points) to 13 s (bands at 45 k-points) on 4 vCPUs, summing to 33 s.", "Together these used 16 vCPU-minutes."]}}